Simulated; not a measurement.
{"series": "Mn on La's site in different crystals", "what_changes": "the host, in order of its band gap", "about": "These values are gathered from the members' own records, and the series may have further members that aren't given here. A pair of members is compared in the methods that have both. The methods disagree on it if two put it in opposite orders, each by more than any stated margin, and it's otherwise too close to tell if one is within that margin. Signs are counted likewise. A percentage is null where the mean size is within the margin. Agreement between methods doesn't show that they're right.", "quantities": [{"quantity": "the donor level, at which it stops being positive, in eV below the conduction-band bottom", "methods_and_checks": ["Each member is one guest atom in a supercell at one k-point, corrected for the cell's size, and usually by a larger cell in r²SCAN, which in narrow gaps has four. With VASP its structures were searched for in PBEsol and relaxed in r²SCAN, with rVV10 where that is named. The hybrids HSE06 and DD-RSH-CAM, in our DFT code, start mainly from those and from each other's, and r²SCAN's levels are set against HSE06's band edges, so the three aren't independent. Spin–orbit coupling is left out. Where an element has several sites, members may be on different ones. A value that isn't settled is left out, and the members' own records have further doubts. On 104 measured levels r²SCAN was 14% of the gap off on average, which passed our mark. It missed on 3d metals on a site and in Ge. On 105 measured levels HSE06 was 13% of the gap off on average, which passed our mark. It missed on 3d metals on a site, on interstitials and in Ge. On 98 measured levels DD-RSH-CAM was 16% of the gap off on average, which passed our mark. It missed on 3d metals on a site, on interstitials, in Ge, on single acceptors, on interstitial hydrogen and on 3d metals. The tests of the method as it's run here weren't blind: the calculation, and our rules for which values count, were refined after results on those cases had been seen, though nothing was fitted to them. In earlier blind tests against measurement, all three passed our mark on hydrogen and missed it on single donors, and r²SCAN passed it on 3d metals and missed it on single acceptors. A level in the gap is never negative, so the tally of signs says nothing here."], "members": [{"member": "La2O3 (Ia-3)", "note": "It is (+2/0) in r²SCAN and HSE06. It isn't settled in DD-RSH-CAM.", "r²SCAN": 3.16, "HSE06": 3.54}, {"member": "La2O3 (P-3m1)", "note": "It is (+2/0) in r²SCAN and HSE06. It isn't settled in DD-RSH-CAM. It was also given starting structures that our other runs suggested, which other members may have lacked.", "r²SCAN": 3.48, "HSE06": 3.85}, {"member": "LaAlO3 (R-3c)", "note": "It isn't settled in HSE06 and DD-RSH-CAM.", "r²SCAN": 4.18}], "agreement": {"margin": 0.05, "HSE06 against r²SCAN": {"on_each_member's_sign": {"agree": 2, "disagree": 0}, "on_each_pair's_order": {"agree": 1, "disagree": 0}, "mean_difference": 0.375, "mean_absolute_difference_as_percent_of_the_mean_size": 11.3, "mean_absolute_difference_in_changes_between_members_as_percent_of_their_mean_size": 3.1}}}, {"quantity": "the acceptor level, at which it turns negative, in eV above the valence-band top", "methods_and_checks": ["Each member is one guest atom in a supercell at one k-point, corrected for the cell's size, and usually by a larger cell in r²SCAN, which in narrow gaps has four. With VASP its structures were searched for in PBEsol and relaxed in r²SCAN, with rVV10 where that is named. The hybrids HSE06 and DD-RSH-CAM, in our DFT code, start mainly from those and from each other's, and r²SCAN's levels are set against HSE06's band edges, so the three aren't independent. Spin–orbit coupling is left out. Where an element has several sites, members may be on different ones. A value that isn't settled is left out, and the members' own records have further doubts. On 104 measured levels r²SCAN was 14% of the gap off on average, which passed our mark. It missed on 3d metals on a site and in Ge. On 105 measured levels HSE06 was 13% of the gap off on average, which passed our mark. It missed on 3d metals on a site, on interstitials and in Ge. On 98 measured levels DD-RSH-CAM was 16% of the gap off on average, which passed our mark. It missed on 3d metals on a site, on interstitials, in Ge, on single acceptors, on interstitial hydrogen and on 3d metals. The tests of the method as it's run here weren't blind: the calculation, and our rules for which values count, were refined after results on those cases had been seen, though nothing was fitted to them. In earlier blind tests against measurement, all three passed our mark on hydrogen and missed it on single donors, and r²SCAN passed it on 3d metals and missed it on single acceptors. A level in the gap is never negative, so the tally of signs says nothing here."], "members": [{"member": "La2O3 (Ia-3)", "note": "It isn't settled in DD-RSH-CAM.", "r²SCAN": 2.83, "HSE06": 2.52}, {"member": "La2O3 (P-3m1)", "note": "It was also given starting structures that our other runs suggested, which other members may have lacked.", "r²SCAN": 2.55, "HSE06": 2.31, "DD-RSH-CAM": 2.52}, {"member": "LaAlO3 (R-3c)", "note": "It isn't settled in HSE06 and DD-RSH-CAM.", "r²SCAN": 2.06}], "agreement": {"margin": 0.05, "all methods": {"on_each_member's_sign": {"agree": 2, "disagree": 0}, "on_each_pair's_order": {"agree": 1, "disagree": 0}}, "HSE06 against r²SCAN": {"on_each_member's_sign": {"agree": 2, "disagree": 0}, "on_each_pair's_order": {"agree": 1, "disagree": 0}, "mean_difference": -0.275, "mean_absolute_difference_as_percent_of_the_mean_size": 10.2, "mean_absolute_difference_in_changes_between_members_as_percent_of_their_mean_size": 25.0}}}, {"quantity": "formation energy from the elements at 0 K, with the Fermi level in mid-gap, in eV", "methods_and_checks": ["The guest comes from its element at 0 K, and any atom that it replaces returns to its own, so no compound limits their chemical potentials. The Fermi level is in the middle of HSE06's gap, and each method has its own lowest charge there. The elements have r²SCAN's structures and magnetic orders in each method, but for weak moments and moves worth under 0.05 eV, and any change that r²SCAN found in a larger supercell is added in each. Unless it's noted otherwise, the r²SCAN and rev-vdW-DF2 values are VASP's, shifted by our DFT code's difference from it on single points in r²SCAN. The HSE06 value comes from the same code and supercells as its levels, with no dispersion forces. The rev-vdW-DF2 value comes from single points in VASP on r²SCAN's structures and spins, at each charge within 0.5 eV of the lowest in r²SCAN. HSE06's and rev-vdW-DF2's formation energies haven't been checked against measurements."], "members": [{"member": "La2O3 (Ia-3)", "note": "HSE06's value rests on elemental La and Mn, and a hybrid is poorly suited to a magnetic metal.", "r²SCAN": 5.42, "HSE06": 5.13, "rev-vdW-DF2": 5.77}, {"member": "La2O3 (P-3m1)", "note": "HSE06's value rests on elemental La and Mn, and a hybrid is poorly suited to a magnetic metal. It was also given starting structures that our other runs suggested, which other members may have lacked.", "r²SCAN": 4.89, "HSE06": 4.2, "rev-vdW-DF2": 5.4}, {"member": "LaAlO3 (R-3c)", "r²SCAN": 5.98, "rev-vdW-DF2": 6.56}], "agreement": {"margin": 0.1, "all methods": {"on_each_member's_sign": {"agree": 3, "disagree": 0}, "on_each_pair's_order": {"agree": 3, "disagree": 0}}, "rev-vdW-DF2 against r²SCAN": {"on_each_member's_sign": {"agree": 3, "disagree": 0}, "on_each_pair's_order": {"agree": 3, "disagree": 0}, "mean_difference": 0.48, "mean_absolute_difference_as_percent_of_the_mean_size": 8.8, "mean_absolute_difference_in_changes_between_members_as_percent_of_their_mean_size": 21.1}, "HSE06 against r²SCAN": {"on_each_member's_sign": {"agree": 2, "disagree": 0}, "on_each_pair's_order": {"agree": 1, "disagree": 0}, "mean_difference": -0.49, "mean_absolute_difference_as_percent_of_the_mean_size": 9.5, "mean_absolute_difference_in_changes_between_members_as_percent_of_their_mean_size": 75.5}}}]}